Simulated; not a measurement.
{"title": "Electromigration barriers: the Ca adatom on CaSi2(0001)", "crystal": {"formula": "CaSi2", "structure": "space group R-3m", "space group": "R-3m (166)", "r²SCAN conventional cell's edges in Å, and its angles": [3.869, 3.869, 30.319, 90.0, 90.0, 120.0]}, "face": "An ideal cut, bare and relaxed, with no search for a reconstruction or segregation. It has Si outermost. Of this plane's 6 ideal cuts it's the lowest in r²SCAN, at the exact composition. Those cuts are all between whole layers. A face with only part of its top layer wasn't among them, and can be lower.", "method": "Plane-wave PAW DFT, in a periodic slab of 72 atoms, 10.9 Å thick, with its lowest layers held, about 15 Å of vacuum and a dipole correction, at the perfect crystal's lattice at 0 K, with no spin–orbit coupling or zero-point energy. The learned potential PET-MAD proposed the starting structures, and gives none of the values. Structures and vibrations are r²SCAN's, without spin, with 0.25 eV of Gaussian smearing and k-points about 0.18 Å⁻¹ apart. Energies are single points on an interpolated mesh that is twice as fine, extrapolated from 0.15 eV of smearing to none, each with a search for lower electronic and magnetic states at 0.31 Å⁻¹. PBEsol and RPBE take those structures, scaled to their own volumes of the crystal. The smooth cutoff's middle is 360 eV in r²SCAN and 360 eV in the others. The vibrations of form 2 were run separately, in 2 minutes on an H100, and aren't among its listed runs.", "lab_check": "This method missed its lab check. The main method differed from 11 measured barriers of a metal's own adatom, on faces of Al, Cu, Ir, Rh and W, by 22% on average (9 too high), and gave no value for 1 more. Our limit for passing is 20%. Vacancies, formation energies and compounds' faces are unchecked.", "our_tests": "In r²SCAN, on pure metals, larger slabs moved 47 defects' easiest barriers on average by 5% of their mean size (0.29 eV at most, and 8 by over 10%), their formation energies by 10% (0.22 eV, and 22), and 39 activation energies by 4% (0.28 eV, and 7). Denser k-points moved barriers and activation energies by under 1% on average, and δD's prefactor by up to twofold. Compounds' faces weren't tested so. A search can miss a lower form or route. ", "about": "As this defect travels it carries 1 Ca atom with it. A migration barrier is the highest saddle of the lowest route found on which the defect advances without end, over the lowest form that has the same atoms, which needn't lie on that route. How much it carries depends on its number too, so the activation energy adds its formation energy, with atoms taken from or given to the bulk. That is an effective energy at 300 °C, with the chemical potentials that the bulk's single defects set at the exact composition. δD is its number per area in equilibrium, with its vibrations' entropy, times its diffusion coefficient and an atom's volume, on a terrace with no steps or thermal expansion. Neither δD nor the activation energy is given where it forms for under 0.15 eV in this slab, since a face with so cheap a defect wouldn't stay as it was cut. Rates are from classical harmonic transition-state theory, with the forms in equilibrium with each other, and are poor for barriers under about 0.15 eV. All methods use r²SCAN's vibrations of all the free atoms, in which any mode under 0.7 THz counts as that, but for a saddle's unstable one. Diffusion is that of a walk on the listed hops. A hop with no prefactor of its own takes that of r²SCAN's limiting one, and a form with no vibrations of its own takes the entropy of r²SCAN's lowest. The walk's count of parallel paths can be threefold off. The temperatures stand for a working chip, an accelerated test and the hottest step in making its wiring, at zero pressure. The current's force isn't calculated here. Lengths are in Å, volumes in Å³, charges in e and moments in μB. Directions have three indices. Bader charges are rough, and are left out where the program found their basins unstable.", "search": {"about": "The potential tried the extra atom's hops, alone and in exchange with a neighbour. The defect could have at most two further misplaced atoms or empty sites, within about 5 Å, and no deeper than 1.6 Å. That width left out its displaced neighbours. A second search, from another seed, went on from the first. It sought no saddle over 7 eV. r²SCAN screened the likely hops by single points, and refined the lowest routes by climbing-image elastic bands.", "on the potential": {"forms": 6, "elastic bands": 13}, "in r²SCAN": {"single points": 3, "relaxations": 2, "elastic bands": 1}}, "effective formation energy of its lowest form, eV": {"r²SCAN": 0.03, "PBEsol": 0.2, "RPBE": 0.06, "spread": "0.17 eV, or 178% of their mean size"}, "supercell": [[11.6073, 0.0, 0.0], [5.8036, 10.0522, 0.0], [0.0, 0.0, 26.0]], "top layers of the clean face, in r²SCAN": {"Si": {"mean Bader charge": -0.34}}, "forms, with energies over each method's lowest": [{"form": 1, "energy, eV": {"r²SCAN": 0.0, "PBEsol": 0.0, "RPBE": 0.0}, "in r²SCAN": {"parts": [{"part": "Ca adatom", "height over the top": 1.77, "straight beneath": "Ca, 4.5 down", "neighbours": {"Si": "3 at 2.82, 3 at 3.36"}, "Bader charge": 1.38}], "structure": {"elements, in order": "Si18Ca9Si36Ca10", "positions": [[0.0, 0.0, 6.5], [3.8691, 2.2338, 7.3118], [1.9345, 3.3507, 6.5], [5.8036, 5.5846, 7.3118], [3.8691, 6.7015, 6.5], [7.7382, 8.9353, 7.3118], [3.8691, 0.0, 6.5], [7.7382, 2.2338, 7.3118], [5.8036, 3.3507, 6.5], [9.6727, 5.5846, 7.3118], [7.7382, 6.7015, 6.5], [11.6073, 8.9353, 7.3118], [7.7382, 0.0, 6.5], [11.6073, 2.2338, 7.3118], [9.6727, 3.3507, 6.5], [13.5418, 5.5846, 7.3118], [11.6073, 6.7015, 6.5], [15.4764, 8.9353, 7.3118], [1.9345, 1.1169, 9.3338], [3.8691, 4.4676, 9.3338], [5.8036, 7.8184, 9.3338], [5.8036, 1.1169, 9.3338], [7.7382, 4.4676, 9.3338], [9.6727, 7.8184, 9.3338], [9.6727, 1.1169, 9.3338], [11.6073, 4.4676, 9.3338], [13.5418, 7.8184, 9.3338], [0.0, -0.0001, 11.4898], [1.929, 1.1135, 12.4543], [3.8862, 2.2435, 16.6129], [1.963, 1.1335, 17.3482], [1.9338, 3.3485, 11.4981], [3.8645, 4.4703, 12.456], [5.8033, 5.5635, 16.6107], [3.8396, 4.4837, 17.4663], [3.8704, 6.7031, 11.4981], [5.8035, 7.8247, 12.4543], [7.7409, 8.9338, 16.7961], [5.8032, 7.7842, 17.3484], [3.8669, 0.0003, 11.4978], [5.8035, 1.1111, 12.4564], [7.72, 2.243, 16.6122], [5.8035, 1.0821, 17.4649], [5.8035, 3.3504, 11.5102], [7.7427, 4.47, 12.4558], [9.6859, 5.5917, 16.6934], [7.7659, 4.4839, 17.463], [7.7365, 6.7028, 11.4981], [9.6703, 7.8196, 12.4532], [11.6073, 8.9183, 16.693], [9.6794, 7.8136, 17.3887], [7.7403, 0.0005, 11.4981], [9.6783, 1.1135, 12.4546], [11.607, 2.2363, 16.7961], [9.6431, 1.1341, 17.3532], [9.6735, 3.3486, 11.4983], [11.6073, 4.4652, 12.4532], [13.5277, 5.5923, 16.6938], [11.6069, 4.4748, 17.3889], [11.607, 6.7016, 11.4984], [13.5438, 7.8197, 12.4529], [15.473, 8.9342, 16.7956], [13.5349, 7.814, 17.3893], [-0.0001, -0.0002, 14.6164], [1.9341, 3.3513, 14.6059], [3.8677, 6.7017, 14.6064], [3.8697, -0.0006, 14.6063], [5.803, 3.3497, 14.5995], [7.7389, 6.7018, 14.6062], [7.7374, -0.0008, 14.6062], [9.6733, 3.3506, 14.6063], [11.6069, 6.7009, 14.5927], [5.8043, 3.3486, 19.146]]}}}, {"form": 2, "energy, eV": {"r²SCAN": 0.15, "PBEsol": 0.16, "RPBE": 0.12}, "in r²SCAN": {"parts": [{"part": "Ca adatom", "height over the top": 2.04, "straight beneath": "Si, 3.0 down", "neighbours": {"Si": "3 at 2.90, 1 at 2.98"}}], "its vibrations' entropy over form 1's, in k": 0.1, "its share of these defects at 300 °C": 0.05}}], "hops, with energies likewise": [{"hop": 1, "from form": 1, "to form": 2, "moves": ["Ca goes 2.25 Å"], "saddle, eV": {"r²SCAN": 0.4, "PBEsol": 0.37, "RPBE": 0.36}, "r²SCAN Vineyard prefactor from form 1, THz": 3.5}], "directions": {"in any direction": {"the hops in one period of r²SCAN's route, each in some orientation and sense": [1, 1], "limiting hop": {"r²SCAN": 1, "PBEsol": 1, "RPBE": 1}, "migration barrier, eV": {"r²SCAN": 0.4, "PBEsol": 0.37, "RPBE": 0.36, "spread": "0.04 eV, or 10% of their mean size"}, "activation energy, with its formation, eV": {"PBEsol": 0.57}, "rates": {"r²SCAN unstable mode, i THz": 2.7, "r²SCAN Vineyard prefactor from form 1, in the fixed cell, THz": 3.5, "log10 of the passages over one such saddle each way, per second, over the number of defects in the lowest form": {"100 °C": {"r²SCAN": 7.2, "PBEsol": 7.5, "RPBE": 7.7, "spread": 0.5}, "300 °C": {"r²SCAN": 9.1, "PBEsol": 9.3, "RPBE": 9.4, "spread": 0.3}, "400 °C": {"r²SCAN": 9.6, "PBEsol": 9.7, "RPBE": 9.9, "spread": 0.3}}}, "log10 of the defect's own diffusion coefficient at 300 °C, in cm²/s": {"r²SCAN": -6.1, "PBEsol": -5.9, "RPBE": -5.8}, "log10 of δD, in cm³/s": {"100 °C": {"PBEsol": -18.5, "spread": 0.0}, "300 °C": {"PBEsol": -15.9, "spread": 0.0}, "400 °C": {"PBEsol": -15.1, "spread": 0.0}}, "limiting saddle, in r²SCAN": {"moving atoms": [{"element": "Ca", "off the straight line": 0.04, "neighbours": {"Si": "2 at 2.79, 1 at 3.06, 1 at 3.55"}, "Bader charge": 1.38}], "structure": {"elements, in order": "Si18Ca9Si36Ca10", "positions": [[0.0, 0.0, 6.5], [3.8691, 2.2338, 7.3118], [1.9345, 3.3507, 6.5], [5.8036, 5.5846, 7.3118], [3.8691, 6.7015, 6.5], [7.7382, 8.9353, 7.3118], [3.8691, 0.0, 6.5], [7.7382, 2.2338, 7.3118], [5.8036, 3.3507, 6.5], [9.6727, 5.5846, 7.3118], [7.7382, 6.7015, 6.5], [11.6073, 8.9353, 7.3118], [7.7382, 0.0, 6.5], [11.6073, 2.2338, 7.3118], [9.6727, 3.3507, 6.5], [13.5418, 5.5846, 7.3118], [11.6073, 6.7015, 6.5], [15.4764, 8.9353, 7.3118], [1.9345, 1.1169, 9.3338], [3.8691, 4.4676, 9.3338], [5.8036, 7.8184, 9.3338], [5.8036, 1.1169, 9.3338], [7.7382, 4.4676, 9.3338], [9.6727, 7.8184, 9.3338], [9.6727, 1.1169, 9.3338], [11.6073, 4.4676, 9.3338], [13.5418, 7.8184, 9.3338], [-0.0018, -0.0009, 11.4887], [1.925, 1.1115, 12.4565], [3.8775, 2.2389, 16.4516], [2.0826, 1.2026, 17.6618], [1.9362, 3.3495, 11.5012], [3.8689, 4.4782, 12.4523], [5.8211, 5.5883, 16.65], [3.8432, 4.4857, 17.3373], [3.8676, 6.7076, 11.4955], [5.801, 7.825, 12.4545], [7.7599, 9.0165, 16.8261], [5.8284, 7.8197, 17.306], [3.8688, 0.0021, 11.5012], [5.8126, 1.1116, 12.4523], [7.7501, 2.2472, 16.6499], [5.8062, 1.0857, 17.3373], [5.8081, 3.3534, 11.5113], [7.7495, 4.4742, 12.4622], [9.5779, 5.53, 16.792], [7.6444, 4.4136, 17.6327], [7.7334, 6.7029, 11.4972], [9.6683, 7.8153, 12.4459], [11.6007, 8.8874, 16.6943], [9.6544, 7.7902, 17.3065], [7.7426, -0.0044, 11.4955], [9.677, 1.1114, 12.4545], [11.6883, 2.2123, 16.8261], [9.6862, 1.1378, 17.3061], [9.6715, 3.3459, 11.4972], [11.6024, 4.4654, 12.4459], [13.497, 5.603, 16.6943], [11.5736, 4.4662, 17.3065], [11.6065, 6.7011, 11.4955], [13.5391, 7.8169, 12.46], [15.474, 8.934, 16.8002], [13.5343, 7.8142, 17.4248], [-0.0004, -0.0001, 14.6213], [1.9244, 3.3621, 14.5895], [3.8651, 6.7009, 14.6115], [3.8738, -0.0143, 14.5895], [5.8287, 3.3653, 14.5932], [7.7377, 6.7276, 14.6191], [7.7356, -0.0031, 14.6115], [9.695, 3.3374, 14.619], [11.5704, 6.6803, 14.5997], [4.7977, 2.7701, 19.3225]]}}}}, "for reference, copper's adatom on (111), calculated alike": {"migration barrier, eV": {"r²SCAN": 0.05, "PBEsol": 0.05, "RPBE": 0.05}, "activation energy, with its formation, eV": {"r²SCAN": 0.94, "PBEsol": 0.99, "RPBE": 0.75}}, "doubts": ["Some of these results are doubtful; see the notes after them."], "notes_on_the_results": {"doubts": ["In r²SCAN the Ca adatom on (0001) forms for under 0.15 eV, so in equilibrium this face wouldn't stay as it was cut."]}, "run_times": ["r²SCAN relaxation of the crystal, and its stresses in each functional, in the DFT code (6 atoms): 189 s on 16 vCPUs (AMD EPYC).", "r²SCAN relaxation of the clean face in the DFT code (8 atoms): 11 s on 16 vCPUs (Intel Xeon).", "r²SCAN relaxation, 3 runs (72 to 73 atoms): 11 to 14 s each on one H100.", "r²SCAN single point, with a search for lower electronic states, in the DFT code, 4 runs (72 to 73 atoms): 26 to 46 s each on one H100.", "PBEsol single point, with a search for lower electronic states, in the DFT code, 4 runs (72 to 73 atoms): 14 to 33 s each on one H100.", "RPBE single point, with a search for lower electronic states, in the DFT code, 4 runs (72 to 73 atoms): 19 to 51 s each on one H100.", "r²SCAN vibrations in the DFT code (72 atoms): 29 s on one H100.", "search for forms and paths on a learned potential, 2 runs (73 atoms): 108 to 238 s each on 16 vCPUs (AMD EPYC, Intel Xeon).", "r²SCAN single points on proposed structures in the DFT code (73 atoms): 13 s on one H100.", "r²SCAN climbing-image elastic band in the DFT code (73 atoms): 18 s on one H100.", "r²SCAN vibrations, for some of the atoms, in the DFT code, 4 runs (73 atoms): 50 to 88 s each on one H100."]}